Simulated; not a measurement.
{"subject": "Diffusion of Zn along the Σ11 (332)[1-10] symmetric tilt boundary of Mo (bcc)", "series": ["Solutes and the host's own atoms diffusing along the Σ11 (332)[1-10] symmetric tilt boundary of Mo (bcc), in which the moving element changes", "Diffusion of Zn along grain boundaries of Mo (bcc), in which the boundary changes", "Diffusion of Zn along the Σ11 (332)[1-10] symmetric tilt boundary of metals, in which the host changes"], "method": "Plane-wave PAW r²SCAN, at a cutoff of 450 eV, with no spin–orbit coupling, zero-point energy, tunnelling or entropy. The periodic cell has 152 sites and one defect, 10.3 Å from its images. Its size is fixed, as are the atoms at its second boundary, 13.0 Å away. The perfect crystal's cell has 128 sites, and meshes that are about as dense. A learned potential proposed the defect's forms and the hops between them, some of several atoms at once, within about 4.5 Å of the boundary. An optimiser of ours then relaxed on r²SCAN's forces the forms that might be lowest, and the forms and saddles of the lowest routes, aiming at 0.03 eV/Å, on 4 k-points and with a Gaussian smearing of 0.25 eV. Those runs had no spin. It passed by those of the host's hops that the potential, corrected by the case's DFT results, put about 0.3 eV or more under their route's top. Hops in which atoms pass from site to site in a ring round the cell were left out. Each relaxed hop was traced from end to end, in steps that move no atom by more than about 1 Å, so a short one may have no points but its ends and its top. No frequencies were calculated. Each energy is a single point on 24 k-points, with a search for lower electronic states, extrapolated from a smearing of 0.15 eV. There the program solves a few k-points and interpolates to the rest, and the search's trials take a coarser mesh. The other methods are such single points on r²SCAN's deciding structures, on 24 k-points, scaled to their own volume of Mo: PBEsol (300 eV, lengths × 0.9932) and RPBE (300 eV, lengths × 1.008). Lengths, charges and moments are r²SCAN's. A route is a chain of hops that carries Zn on without end, at least partly along the named direction, and its migration barrier is its highest point over that defect's lowest form. A guest and its vacancy or extra atom travel together, within about half the cell's width, so routes on which they part are left out. Each activation energy counts from the lowest state in its own cell, so where the boundary binds the mover it can have a higher one than the crystal and still carry more. An activation energy adds the cost of forming that defect from the lowest state of Zn in the same cell, with the host's atoms taken from or given to the perfect crystal.", "known_errors": "In random cases without a gap, a second search, twice as hard and on another potential, changed the easiest direction's value by 0.03 eV on average (2% of the mean value), and by over 0.1 eV in 4 of 32, and the other direction's by 0.02 eV on average (1% of the mean value), and by over 0.1 eV in 3 of 32. In tests, mostly of metals' grain boundaries, a new search in a cell of about twice the area changed the easiest direction's value by 0.15 eV on average (8% of the mean value), and by over 0.1 eV in 7 of 12, and the other direction's by 0.13 eV on average (6% of the mean value), and by over 0.1 eV in 3 of 11. One ordered boundary or interface at 0 K isn't a real one, which is more disordered and has many routes.", "lab_check": "This sort missed its lab check, of activation energies in metals. Differences between guests in one metal were off by 0.41 eV, or 148% of their measured size. Differences between metals' self-diffusion were off by 0.50 eV, or 54% of their measured size. Most guests' measurements are of the triple product, which includes segregation, and were compared with the route's top over the guest in the perfect crystal. The median of three of our higher-energy boundaries stood for a polycrystal. Each was taken in its easiest direction, though a real polycrystal needs the harder ones too.", "clean_boundary": {"method": "r²SCAN", "crystal": "bcc", "sigma": 11, "disorientation_deg": 50.48, "energy_J_m2": 1.934, "excess_volume_A": 0.22, "work_of_separation_J_m2": 4.58, "roomiest_hole_radius_A": 2.0, "roomiest_hole_radius_in_the_bulk_A": 1.76, "repeat_in_coincidence_cells": 1, "found_by": "A search of 5,443 trials on interatomic potentials, ranked by the learned PET-MAD, varied the grains' slide, the boundary's number of atoms and its repeat, at the crystal's composition. r²SCAN relaxed the lowest candidates, and this is the lowest of those that ended soundly, or the simplest that ties with it. Another form lies within 3% of its energy."}, "in_the_perfect_crystal": [{"defect": "Zn on a site", "searched": {"PET-MAD": {"starts": 5, "forms": 1}, "r²SCAN": {"forms": 1}}, "forms": [{"form": "A", "Zn": {"neighbours_A": {"Mo": [2.76, 2.76, 2.76, 2.76, 2.76, 2.76, 2.76, 2.76, 3.11, 3.11, 3.11, 3.11, 3.11, 3.11]}, "next_atom_beyond_those_A": 4.46, "Voronoi_volume_A3": 15.9, "from_the_nearest_Mo_site_A": 0.0, "Bader_charge_e": -0.15}, "over_the_lowest_form_eV": {"r²SCAN": 0.0}}], "lowest_form_over_the_lowest_state_of_Zn_here_eV": {"r²SCAN": 0.0, "PBEsol": 0.0, "RPBE": 0.0}}, {"defect": "Zn in place of Mo, with one Mo vacancy", "searched": {"PET-MAD": {"starts": 25, "forms": 5, "paths": 11}, "r²SCAN": {"forms": 3, "paths": 3}}, "forms": [{"form": "A", "Zn": {"neighbours_A": {"Mo": [2.72, 2.72, 2.72, 2.78, 2.79, 2.79, 2.9, 3.01, 3.01, 3.01, 3.2, 3.21, 3.21]}, "next_atom_beyond_those_A": 4.3, "Voronoi_volume_A3": 17.6, "from_the_nearest_Mo_site_A": 0.16, "Bader_charge_e": -0.15}, "emptiest_Mo_site_before_it_was_emptied": {"neighbours_A": {"Mo": [2.73, 2.73, 2.73, 2.73, 2.73, 2.73, 2.73, 2.73, 3.15, 3.15, 3.15, 3.15, 3.15, 3.15]}, "next_atom_beyond_those_A": 4.46, "Voronoi_volume_A3": 15.6}, "nearest_atom_to_that_site_now_A": 2.57, "Zn_to_that_A": 2.57, "over_the_lowest_form_eV": {"r²SCAN": 0.0}}, {"form": "B", "Zn": {"neighbours_A": {"Mo": [2.75, 2.75, 2.75, 2.75, 2.76, 2.76, 2.76, 2.76, 3.1, 3.1, 3.1, 3.1, 3.12]}, "next_atom_beyond_those_A": 4.43, "Voronoi_volume_A3": 16.2, "from_the_nearest_Mo_site_A": 0.01, "Bader_charge_e": -0.24}, "emptiest_Mo_site_before_it_was_emptied": {"neighbours_A": {"Mo": [2.73, 2.73, 2.73, 2.73, 2.73, 2.73, 2.73, 2.73, 3.15, 3.15, 3.15, 3.15, 3.15, 3.15]}, "next_atom_beyond_those_A": 4.46, "Voronoi_volume_A3": 15.6}, "nearest_atom_to_that_site_now_A": 2.71, "Zn_to_that_A": 3.14, "over_the_lowest_form_eV": {"r²SCAN": 0.38}}], "lowest_form_over_the_lowest_state_of_Zn_here_eV": {"r²SCAN": 2.88, "PBEsol": 2.82, "RPBE": 2.58}, "main_hops": [{"hop": 1, "between_forms": ["A", "A"], "atoms_that_move_A": [["Zn", 2.4]], "Zn_at_the_top": {"neighbours_A": {"Mo": [2.65, 2.65, 2.65, 2.65, 2.65, 2.65]}, "next_atom_beyond_those_A": 3.39, "Voronoi_volume_A3": 19.3, "Bader_charge_e": -0.09}, "top_over_its_two_ends_eV": {"r²SCAN": [0.5, 0.5]}, "top_over_the_lowest_form_eV": {"r²SCAN": 0.5}}, {"hop": 2, "between_forms": ["A", "B"], "atoms_that_move_A": [["Mo", 2.68]], "Mo_at_the_top": {"neighbours_A": {"Mo": [2.63, 2.63, 2.67, 2.69, 2.7], "Zn": [2.68]}, "next_atom_beyond_those_A": 3.25, "Voronoi_volume_A3": 19.2, "Bader_charge_e": 0.14}, "top_over_its_two_ends_eV": {"r²SCAN": [1.48, 1.1]}, "top_over_the_lowest_form_eV": {"r²SCAN": 1.48}}], "lowest_route_in_any_direction": {"hops_in_a_repeat": 5, "repeat_A": 2.74, "highest_hop": 2, "migration_barrier_eV": {"r²SCAN": 1.48, "PBEsol": 1.36, "RPBE": 1.33}}}, {"defect": "Zn as an interstitial, or on a site beside an interstitial Mo atom", "not_calculated": "The learned potential put this defect's forms, and any routes that it found, over 1 eV above another's."}], "at_the_boundary": [{"defect": "Zn on a site", "searched": {"PET-MAD": {"starts": 23, "forms": 7}, "r²SCAN": {"forms": 1}}, "forms": [{"form": "A", "Zn": {"height_A": 0.65, "neighbours_A": {"Mo": [2.54, 2.57, 2.66, 2.72, 2.72, 2.81, 2.92, 2.92, 2.93, 2.93, 2.97, 3.13]}, "next_atom_beyond_those_A": 4.2, "Voronoi_volume_A3": 15.4, "from_the_nearest_Mo_site_A": 0.07, "Bader_charge_e": -0.4}, "over_the_lowest_form_eV": {"r²SCAN": 0.0}}], "lowest_form_over_the_lowest_state_of_Zn_here_eV": {"r²SCAN": 0.0, "PBEsol": 0.0, "RPBE": 0.0}}, {"defect": "Zn in place of Mo, with one Mo vacancy", "searched": {"PET-MAD": {"starts": 188, "forms": 182, "paths": 632}, "r²SCAN": {"forms": 29, "paths": 26, "further_tops_looked_at": 21}}, "forms": [{"form": "A", "Zn": {"height_A": 0.66, "neighbours_A": {"Mo": [2.5, 2.54, 2.62, 2.71, 2.72, 2.75, 2.89, 2.89, 2.9, 2.9, 3.06]}, "next_atom_beyond_those_A": 4.16, "Voronoi_volume_A3": 15.3, "from_the_nearest_Mo_site_A": 0.13, "Bader_charge_e": -0.46}, "emptiest_Mo_site_before_it_was_emptied": {"height_A": 0.65, "neighbours_A": {"Mo": [2.53, 2.55, 2.66, 2.66, 2.66, 2.92, 2.92, 3.0, 3.0, 3.01, 3.01, 3.11]}, "next_atom_beyond_those_A": 4.18, "Voronoi_volume_A3": 15.6}, "nearest_atom_to_that_site_now_A": 2.23, "Zn_to_that_A": 3.04, "over_the_lowest_form_eV": {"r²SCAN": 0.0}}, {"form": "B", "Zn": {"height_A": 0.69, "neighbours_A": {"Mo": [2.51, 2.52, 2.65, 2.69, 2.73, 2.73, 2.87, 2.88, 2.91, 2.91, 2.96]}, "next_atom_beyond_those_A": 4.16, "Voronoi_volume_A3": 15.2, "from_the_nearest_Mo_site_A": 0.17, "Bader_charge_e": -0.47}, "emptiest_Mo_site_before_it_was_emptied": {"height_A": 1.87, "neighbours_A": {"Mo": [2.53, 2.66, 2.67, 2.68, 2.71, 2.71, 2.81, 2.81, 3.09, 3.09, 3.11, 3.15]}, "next_atom_beyond_those_A": 3.78, "Voronoi_volume_A3": 15.5}, "nearest_atom_to_that_site_now_A": 2.08, "Zn_to_that_A": 3.25, "over_the_lowest_form_eV": {"r²SCAN": 0.08}}, {"form": "C", "Zn": {"height_A": 0.65, "neighbours_A": {"Mo": [2.52, 2.55, 2.67, 2.72, 2.72, 2.77, 2.91, 2.92, 2.93, 2.93, 2.94, 3.18]}, "next_atom_beyond_those_A": 4.2, "Voronoi_volume_A3": 15.3, "from_the_nearest_Mo_site_A": 0.08, "Bader_charge_e": -0.39}, "emptiest_Mo_site_before_it_was_emptied": {"height_A": 0.65, "neighbours_A": {"Mo": [2.53, 2.55, 2.66, 2.66, 2.66, 2.92, 2.92, 3.0, 3.0, 3.01, 3.01, 3.11]}, "next_atom_beyond_those_A": 4.18, "Voronoi_volume_A3": 15.6}, "nearest_atom_to_that_site_now_A": 2.31, "Zn_to_that_A": 5.15, "over_the_lowest_form_eV": {"r²SCAN": 0.08}}, {"form": "D", "Zn": {"height_A": 0.7, "neighbours_A": {"Mo": [2.52, 2.54, 2.63, 2.69, 2.7, 2.8, 2.81, 2.89, 2.89, 3.05, 3.1]}, "next_atom_beyond_those_A": 4.13, "Voronoi_volume_A3": 15.5, "from_the_nearest_Mo_site_A": 0.13, "Bader_charge_e": -0.48}, "emptiest_Mo_site_before_it_was_emptied": {"height_A": 1.87, "neighbours_A": {"Mo": [2.53, 2.66, 2.67, 2.68, 2.71, 2.71, 2.81, 2.81, 3.09, 3.09, 3.11, 3.15]}, "next_atom_beyond_those_A": 3.78, "Voronoi_volume_A3": 15.5}, "nearest_atom_to_that_site_now_A": 2.16, "Zn_to_that_A": 2.53, "over_the_lowest_form_eV": {"r²SCAN": 0.13}}, {"form": "E", "Zn": {"height_A": 2.0, "neighbours_A": {"Mo": [2.5, 2.57, 2.59, 2.69, 2.69, 2.89, 2.89, 2.9, 2.91, 2.92, 3.1]}, "next_atom_beyond_those_A": 4.04, "Voronoi_volume_A3": 15.7, "from_the_nearest_Mo_site_A": 0.29, "Bader_charge_e": -0.43}, "emptiest_Mo_site_before_it_was_emptied": {"height_A": 0.65, "neighbours_A": {"Mo": [2.53, 2.55, 2.66, 2.66, 2.66, 2.92, 2.92, 3.0, 3.0, 3.01, 3.01, 3.11]}, "next_atom_beyond_those_A": 4.18, "Voronoi_volume_A3": 15.6}, "nearest_atom_to_that_site_now_A": 2.33, "Zn_to_that_A": 2.95, "over_the_lowest_form_eV": {"r²SCAN": 0.28}}, {"form": "F", "Zn": {"height_A": 0.65, "neighbours_A": {"Mo": [2.52, 2.56, 2.65, 2.72, 2.74, 2.83, 2.9, 2.92, 2.93, 2.94, 2.97, 3.11]}, "next_atom_beyond_those_A": 4.14, "Voronoi_volume_A3": 15.4, "from_the_nearest_Mo_site_A": 0.07, "Bader_charge_e": -0.37}, "emptiest_Mo_site_before_it_was_emptied": {"height_A": 0.65, "neighbours_A": {"Mo": [2.53, 2.55, 2.66, 2.66, 2.66, 2.92, 2.92, 3.0, 3.0, 3.01, 3.01, 3.11]}, "next_atom_beyond_those_A": 4.18, "Voronoi_volume_A3": 15.6}, "nearest_atom_to_that_site_now_A": 2.28, "Zn_to_that_A": 5.33, "over_the_lowest_form_eV": {"r²SCAN": 0.29}}, {"form": "G", "Zn": {"height_A": 2.29, "neighbours_A": {"Mo": [2.72, 2.75, 2.77, 2.78, 2.83, 2.83, 2.83, 2.86, 3.09, 3.14, 3.2, 3.22, 3.26]}, "next_atom_beyond_those_A": 4.06, "Voronoi_volume_A3": 17.3, "from_the_nearest_Mo_site_A": 0.17, "Bader_charge_e": -0.21}, "emptiest_Mo_site_before_it_was_emptied": {"height_A": 0.65, "neighbours_A": {"Mo": [2.53, 2.55, 2.66, 2.66, 2.66, 2.92, 2.92, 3.0, 3.0, 3.01, 3.01, 3.11]}, "next_atom_beyond_those_A": 4.18, "Voronoi_volume_A3": 15.6}, "nearest_atom_to_that_site_now_A": 2.32, "Zn_to_that_A": 2.9, "over_the_lowest_form_eV": {"r²SCAN": 0.62}}, {"form": "H", "Zn": {"height_A": 2.2, "neighbours_A": {"Mo": [2.74, 2.76, 2.79, 2.79, 2.9, 2.93, 2.96, 2.96, 3.13, 3.19, 3.25, 3.32, 3.38]}, "next_atom_beyond_those_A": 3.61, "Voronoi_volume_A3": 18.8, "from_the_nearest_Mo_site_A": 0.31, "Bader_charge_e": -0.09}, "emptiest_Mo_site_before_it_was_emptied": {"height_A": 1.87, "neighbours_A": {"Mo": [2.53, 2.66, 2.67, 2.68, 2.71, 2.71, 2.81, 2.81, 3.09, 3.09, 3.11, 3.15]}, "next_atom_beyond_those_A": 3.78, "Voronoi_volume_A3": 15.5}, "nearest_atom_to_that_site_now_A": 2.17, "Zn_to_that_A": 2.5, "over_the_lowest_form_eV": {"r²SCAN": 0.69}}, {"form": "I", "Zn": {"height_A": 0.65, "neighbours_A": {"Mo": [2.52, 2.57, 2.66, 2.71, 2.72, 2.81, 2.9, 2.93, 2.94, 2.95, 3.08, 3.1]}, "next_atom_beyond_those_A": 4.14, "Voronoi_volume_A3": 15.5, "from_the_nearest_Mo_site_A": 0.09, "Bader_charge_e": -0.38}, "emptiest_Mo_site_before_it_was_emptied": {"height_A": 0.96, "neighbours_A": {"Mo": [2.66, 2.66, 2.78, 2.81, 2.81, 2.87, 3.0, 3.0, 3.24, 3.24, 3.25, 3.25, 3.25, 3.43]}, "next_atom_beyond_those_A": 3.78, "Voronoi_volume_A3": 17.8}, "nearest_atom_to_that_site_now_A": 2.45, "Zn_to_that_A": 4.96, "over_the_lowest_form_eV": {"r²SCAN": 1.15}}, {"form": "J", "Zn": {"height_A": 2.01, "neighbours_A": {"Mo": [2.55, 2.59, 2.65, 2.76, 2.8, 2.82, 2.89, 3.09, 3.1, 3.1, 3.22]}, "next_atom_beyond_those_A": 3.93, "Voronoi_volume_A3": 18.4, "from_the_nearest_Mo_site_A": 0.29, "Bader_charge_e": -0.3}, "emptiest_Mo_site_before_it_was_emptied": {"height_A": 2.46, "neighbours_A": {"Mo": [2.71, 2.71, 2.72, 2.73, 2.74, 2.74, 2.78, 3.01, 3.01, 3.15, 3.16, 3.16, 3.25, 3.43]}, "next_atom_beyond_those_A": 4.18, "Voronoi_volume_A3": 16.5}, "nearest_atom_to_that_site_now_A": 2.56, "Zn_to_that_A": 2.56, "over_the_lowest_form_eV": {"r²SCAN": 1.21}}, {"form": "K", "Zn": {"height_A": 2.41, "neighbours_A": {"Mo": [2.73, 2.73, 2.75, 2.76, 2.78, 2.8, 2.81, 2.81, 3.06, 3.17, 3.17, 3.22, 3.38]}, "next_atom_beyond_those_A": 4.16, "Voronoi_volume_A3": 17.2, "from_the_nearest_Mo_site_A": 0.07, "Bader_charge_e": -0.21}, "emptiest_Mo_site_before_it_was_emptied": {"height_A": 0.96, "neighbours_A": {"Mo": [2.66, 2.66, 2.78, 2.81, 2.81, 2.87, 3.0, 3.0, 3.24, 3.24, 3.25, 3.25, 3.25, 3.43]}, "next_atom_beyond_those_A": 3.78, "Voronoi_volume_A3": 17.8}, "nearest_atom_to_that_site_now_A": 2.41, "Zn_to_that_A": 2.71, "over_the_lowest_form_eV": {"r²SCAN": 1.22}}], "lowest_form_over_the_lowest_state_of_Zn_here_eV": {"r²SCAN": 1.53, "PBEsol": 1.55, "RPBE": 1.45}, "main_hops": [{"hop": 1, "between_forms": ["H", "J"], "atoms_that_move_A": [["Zn", 2.35]], "Zn_at_the_top": {"height_A": 2.02, "neighbours_A": {"Mo": [2.6, 2.6, 2.69, 2.7, 2.8, 2.82, 2.95, 2.97]}, "next_atom_beyond_those_A": 3.39, "Voronoi_volume_A3": 19.4, "Bader_charge_e": -0.23}, "top_over_its_two_ends_eV": {"r²SCAN": [0.54, 0.02]}, "top_over_the_lowest_form_eV": {"r²SCAN": 1.23}}, {"hop": 2, "between_forms": ["E", "D"], "atoms_that_move_A": [["Zn", 2.82]], "Zn_at_the_top": {"height_A": 1.36, "neighbours_A": {"Mo": [2.48, 2.58, 2.58, 2.64]}, "next_atom_beyond_those_A": 3.07, "Voronoi_volume_A3": 18.7, "Bader_charge_e": -0.13}, "top_over_its_two_ends_eV": {"r²SCAN": [1.07, 1.22]}, "top_over_the_lowest_form_eV": {"r²SCAN": 1.35}}, {"hop": 3, "between_forms": ["one that isn't listed", "F"], "atoms_that_move_A": [["Mo", 2.41]], "Mo_at_the_top": {"height_A": 0.66, "neighbours_A": {"Mo": [2.56, 2.66, 2.67, 2.7, 2.79, 2.95, 3.15, 3.15]}, "next_atom_beyond_those_A": 3.36, "Voronoi_volume_A3": 19.8, "Bader_charge_e": 0.05}, "top_over_the_lowest_form_eV": {"r²SCAN": 1.49}}, {"hop": 4, "between_forms": ["A", "I"], "atoms_that_move_A": [["Mo", 2.33]], "Mo_at_the_top": {"height_A": 0.7, "neighbours_A": {"Mo": [2.6, 2.62, 2.62, 2.72, 2.75, 2.94, 2.97, 3.21]}, "next_atom_beyond_those_A": 3.42, "Voronoi_volume_A3": 19.7, "Bader_charge_e": 0.0}, "top_over_its_two_ends_eV": {"r²SCAN": [1.5, 0.35]}, "top_over_the_lowest_form_eV": {"r²SCAN": 1.5}}, {"hop": 5, "between_forms": ["E", "one that isn't listed"], "atoms_that_move_A": [["Mo", 2.5]], "Mo_at_the_top": {"height_A": 0.01, "neighbours_A": {"Zn": [2.44], "Mo": [2.56, 2.56, 2.61]}, "next_atom_beyond_those_A": 3.09, "Voronoi_volume_A3": 18.3, "Bader_charge_e": 0.12}, "top_over_the_lowest_form_eV": {"r²SCAN": 1.51}}, {"hop": 6, "between_forms": ["I", "F"], "atoms_that_move_A": [["Mo", 2.33]], "Mo_at_the_top": {"height_A": 0.64, "neighbours_A": {"Mo": [2.6, 2.62, 2.65, 2.68, 2.79, 2.94, 3.08]}, "next_atom_beyond_those_A": 3.3, "Voronoi_volume_A3": 19.9, "Bader_charge_e": 0.07}, "top_over_its_two_ends_eV": {"r²SCAN": [0.38, 1.25]}, "top_over_the_lowest_form_eV": {"r²SCAN": 1.53}}, {"hop": 7, "between_forms": ["one that isn't listed", "one that isn't listed"], "atoms_that_move_A": [["Mo", 2.33]], "Mo_at_the_top": {"height_A": 1.99, "neighbours_A": {"Mo": [2.56, 2.65, 2.68, 2.7, 2.74, 2.95, 3.03]}, "next_atom_beyond_those_A": 3.29, "Voronoi_volume_A3": 19.8, "Bader_charge_e": 0.06}, "top_over_the_lowest_form_eV": {"r²SCAN": 1.73}}, {"hop": 8, "between_forms": ["J", "one that isn't listed"], "atoms_that_move_A": [["Mo", 2.37]], "Mo_at_the_top": {"height_A": 2.01, "neighbours_A": {"Mo": [2.57, 2.68, 2.69, 2.69, 2.73, 2.97, 3.04], "Zn": [3.16]}, "next_atom_beyond_those_A": 3.3, "Voronoi_volume_A3": 19.7, "Bader_charge_e": 0.06}, "top_over_the_lowest_form_eV": {"r²SCAN": 1.73}}, {"hop": 9, "between_forms": ["K", "G"], "atoms_that_move_A": [["Mo", 2.34]], "Mo_at_the_top": {"height_A": 0.66, "neighbours_A": {"Zn": [2.67], "Mo": [2.67, 2.67, 2.69, 2.76, 2.87, 3.08, 3.24]}, "next_atom_beyond_those_A": 3.39, "Voronoi_volume_A3": 20.0, "Bader_charge_e": 0.11}, "top_over_its_two_ends_eV": {"r²SCAN": [0.55, 1.15]}, "top_over_the_lowest_form_eV": {"r²SCAN": 1.77}}], "lowest_route_along_[1-10]": {"hops_in_a_repeat": 22, "repeat_A": {"[1-10]": 4.46, "[11-3]": 0.0}, "highest_hop": 9, "migration_barrier_eV": {"r²SCAN": 1.77, "PBEsol": 1.71, "RPBE": 1.54}}, "lowest_route_along_[11-3]": {"hops_in_a_repeat": 26, "repeat_A": {"[1-10]": 0.0, "[11-3]": 5.23}, "highest_hop": 6, "migration_barrier_eV": {"r²SCAN": 1.53, "PBEsol": 1.53, "RPBE": 1.38}}}, {"defect": "Zn as an interstitial, or on a site beside an interstitial Mo atom", "searched": {"PET-MAD": {"starts": 146, "forms": 83, "paths": 1063}, "r²SCAN": {"forms": 14, "paths": 7, "further_tops_looked_at": 111}}, "forms": [{"form": "A", "Zn": {"height_A": 0.74, "neighbours_A": {"Mo": [2.35, 2.37, 2.46, 2.64, 2.64, 2.72, 2.72, 2.76, 2.76]}, "next_atom_beyond_those_A": 3.24, "Voronoi_volume_A3": 13.8, "from_the_nearest_Mo_site_A": 1.8, "Bader_charge_e": -0.49}, "over_the_lowest_form_eV": {"r²SCAN": 0.0}}, {"form": "B", "Zn": {"height_A": 0.78, "neighbours_A": {"Mo": [2.34, 2.37, 2.45, 2.65, 2.65, 2.73, 2.73, 2.75, 2.75]}, "next_atom_beyond_those_A": 3.16, "Voronoi_volume_A3": 13.7, "from_the_nearest_Mo_site_A": 1.84, "Bader_charge_e": -0.48}, "over_the_lowest_form_eV": {"r²SCAN": 0.03}}, {"form": "C", "Zn": {"height_A": 0.74, "neighbours_A": {"Mo": [2.35, 2.37, 2.45, 2.64, 2.66, 2.71, 2.72, 2.74, 2.75]}, "next_atom_beyond_those_A": 3.23, "Voronoi_volume_A3": 13.7, "from_the_nearest_Mo_site_A": 1.8, "Bader_charge_e": -0.48}, "over_the_lowest_form_eV": {"r²SCAN": 0.04}}, {"form": "D", "Zn": {"height_A": 0.66, "neighbours_A": {"Mo": [2.58, 2.59, 2.64, 2.67, 2.68, 2.75, 2.84, 2.85, 2.96, 3.02, 3.08, 3.17]}, "next_atom_beyond_those_A": 4.2, "Voronoi_volume_A3": 15.4, "from_the_nearest_Mo_site_A": 0.18, "Bader_charge_e": -0.4}, "Mo_atom_farthest_off_a_site": {"height_A": 0.86, "neighbours_A": {"Mo": [2.31, 2.43, 2.44, 2.65, 2.67, 2.77, 2.8, 2.84, 2.84]}, "next_atom_beyond_those_A": 3.24, "Voronoi_volume_A3": 14.0, "from_the_nearest_Mo_site_A": 1.84}, "Zn_to_that_A": 4.23, "host_atoms_well_off_their_sites": 1, "over_the_lowest_form_eV": {"r²SCAN": 0.84}}, {"form": "E", "Zn": {"height_A": 0.65, "neighbours_A": {"Mo": [2.61, 2.64, 2.64, 2.71, 2.71, 2.88, 2.9, 2.97, 2.98, 2.99, 3.0, 3.0, 3.2]}, "next_atom_beyond_those_A": 4.17, "Voronoi_volume_A3": 15.8, "from_the_nearest_Mo_site_A": 0.05, "Bader_charge_e": -0.29}, "Mo_atom_farthest_off_a_site": {"height_A": 0.66, "neighbours_A": {"Mo": [2.34, 2.35, 2.52, 2.73, 2.73, 2.76, 2.79, 2.8], "Zn": [2.71]}, "next_atom_beyond_those_A": 3.22, "Voronoi_volume_A3": 14.2, "from_the_nearest_Mo_site_A": 1.73}, "Zn_to_that_A": 2.71, "host_atoms_well_off_their_sites": 1, "over_the_lowest_form_eV": {"r²SCAN": 0.86}}, {"form": "F", "Zn": {"height_A": 0.65, "neighbours_A": {"Mo": [2.58, 2.63, 2.63, 2.72, 2.73, 2.78, 2.86, 2.86, 2.87, 2.96, 3.12]}, "next_atom_beyond_those_A": 3.36, "Voronoi_volume_A3": 15.6, "from_the_nearest_Mo_site_A": 0.18, "Bader_charge_e": -0.34}, "Mo_atom_farthest_off_a_site": {"height_A": 0.82, "neighbours_A": {"Mo": [2.28, 2.35, 2.58, 2.63, 2.78, 2.79, 2.81, 2.91, 2.94], "Zn": [2.72]}, "next_atom_beyond_those_A": 3.48, "Voronoi_volume_A3": 14.1, "from_the_nearest_Mo_site_A": 1.75}, "Zn_to_that_A": 2.72, "host_atoms_well_off_their_sites": 1, "over_the_lowest_form_eV": {"r²SCAN": 1.07}}, {"form": "G", "Zn": {"height_A": 0.66, "neighbours_A": {"Mo": [2.61, 2.64, 2.67, 2.72, 2.72, 2.88, 2.88, 2.89, 2.9, 2.95, 3.0, 3.05, 3.07]}, "next_atom_beyond_those_A": 4.26, "Voronoi_volume_A3": 15.6, "from_the_nearest_Mo_site_A": 0.05, "Bader_charge_e": -0.27}, "Mo_atom_farthest_off_a_site": {"height_A": 1.71, "neighbours_A": {"Mo": [2.44, 2.51, 2.52, 2.55, 2.66, 2.8, 3.07], "Zn": [2.95]}, "next_atom_beyond_those_A": 3.11, "Voronoi_volume_A3": 15.7, "from_the_nearest_Mo_site_A": 1.37}, "Zn_to_that_A": 2.95, "host_atoms_well_off_their_sites": 4, "over_the_lowest_form_eV": {"r²SCAN": 1.54}}], "lowest_form_over_the_lowest_state_of_Zn_here_eV": {"r²SCAN": 1.38, "PBEsol": 1.33, "RPBE": 1.32}, "main_hops": [{"hop": 1, "between_forms": ["C", "F"], "atoms_that_move_A": [["Mo", 2.68], ["Zn", 2.64], ["Mo", 0.94], ["Mo", 0.83]], "Zn_at_the_top": {"height_A": 0.34, "neighbours_A": {"Mo": [2.4, 2.46, 2.5, 2.61, 2.7, 2.83, 2.91]}, "next_atom_beyond_those_A": 3.14, "Voronoi_volume_A3": 15.7, "Bader_charge_e": -0.37}, "top_over_its_two_ends_eV": {"r²SCAN": [1.46, 0.42]}, "top_over_the_lowest_form_eV": {"r²SCAN": 1.5}}, {"hop": 2, "between_forms": ["E", "A"], "atoms_that_move_A": [["Zn", 2.82], ["Mo", 2.78], ["Mo", 0.83]], "Zn_at_the_top": {"height_A": 0.55, "neighbours_A": {"Mo": [2.37, 2.4, 2.48, 2.54, 2.65, 2.71, 2.9, 2.96]}, "next_atom_beyond_those_A": 3.16, "Voronoi_volume_A3": 15.0, "Bader_charge_e": -0.4}, "top_over_its_two_ends_eV": {"r²SCAN": [0.71, 1.57]}, "top_over_the_lowest_form_eV": {"r²SCAN": 1.57}}, {"hop": 3, "between_forms": ["C", "F"], "atoms_that_move_A": [["Zn", 2.69], ["Mo", 2.66]], "Zn_at_the_top": {"height_A": 0.54, "neighbours_A": {"Mo": [2.37, 2.4, 2.48, 2.54, 2.66, 2.71, 2.89, 2.96]}, "next_atom_beyond_those_A": 3.18, "Voronoi_volume_A3": 15.0, "Bader_charge_e": -0.4}, "top_over_its_two_ends_eV": {"r²SCAN": [1.54, 0.5]}, "top_over_the_lowest_form_eV": {"r²SCAN": 1.58}}, {"hop": 4, "between_forms": ["G", "D"], "atoms_that_move_A": [["Mo", 1.57], ["Mo", 1.24]], "Mo_at_the_top": {"height_A": 1.51, "neighbours_A": {"Mo": [2.34, 2.38, 2.61, 2.75, 2.81, 2.86, 2.93]}, "next_atom_beyond_those_A": 2.97, "Voronoi_volume_A3": 16.2, "Bader_charge_e": -0.07}, "top_over_its_two_ends_eV": {"r²SCAN": [0.13, 0.83]}, "top_over_the_lowest_form_eV": {"r²SCAN": 1.67}}], "lowest_route_along_[1-10]": {"hops_in_a_repeat": 7, "repeat_A": {"[1-10]": 4.46, "[11-3]": 0.0}, "highest_hop": 4, "migration_barrier_eV": {"r²SCAN": 1.67, "PBEsol": 1.68, "RPBE": 1.53}}, "lowest_route_along_[11-3]": {"hops_in_a_repeat": 8, "repeat_A": {"[1-10]": 0.0, "[11-3]": 5.23}, "highest_hop": 3, "migration_barrier_eV": {"r²SCAN": 1.58, "PBEsol": 1.5, "RPBE": 1.4}}}], "result": {"in the perfect crystal": {"carried_in_r²SCAN_by": "Zn in place of Mo, with one Mo vacancy", "activation_energy_eV": {"r²SCAN": 4.35, "PBEsol": 4.18, "RPBE": 3.92}}, "along [1-10]": {"carried_in_r²SCAN_by": "Zn as an interstitial, or on a site beside an interstitial Mo atom", "activation_energy_eV": {"r²SCAN": 3.06, "PBEsol": 3.01, "RPBE": 2.85}}, "along [11-3]": {"carried_in_r²SCAN_by": "Zn as an interstitial, or on a site beside an interstitial Mo atom", "activation_energy_eV": {"r²SCAN": 2.96, "PBEsol": 2.83, "RPBE": 2.72}}, "segregation_energy_eV_negative_if_bound": {"r²SCAN": -0.65, "PBEsol": -0.51, "RPBE": -0.48}, "easiest_top_over_the_lowest_state_in_the_perfect_crystal_eV": {"r²SCAN": 2.31, "PBEsol": 2.33, "RPBE": 2.24}, "easiest_direction_less_the_perfect_crystal_eV": {"r²SCAN": -1.39, "PBEsol": -1.35, "RPBE": -1.2}, "agreement": "The methods agree on the sign. In r²SCAN, PBEsol and RPBE the activation energy is lower along the boundary. They span 0.19 eV, or 14% of the largest.", "with_the_segregation_energy_counted": {"about": "That difference plus the segregation energy is the change in the activation energy of the flux of Zn, while it's dilute and in equilibrium with the perfect crystal. A strongly bound one soon fills its sites, and then gains less.", "easiest_direction_less_the_perfect_crystal_eV": {"r²SCAN": -2.05, "PBEsol": -1.85, "RPBE": -1.68}, "agreement": "The methods agree on the sign. In r²SCAN, PBEsol and RPBE that flux has a lower activation energy along the boundary. They span 0.37 eV, or 18% of the largest."}, "log10_rates": {"about": "The common logarithm of (kT/h) exp(−E/kT), per second, with that activation energy as E. The prefactor is assumed, and entropies and correlation are left out, so it may be off by a few powers of ten.", "at_100_C": {"easiest direction": {"r²SCAN": -27.1, "PBEsol": -25.3, "RPBE": -23.8, "spread": 3.3}, "perfect crystal": {"r²SCAN": -45.9, "PBEsol": -43.6, "RPBE": -40.1, "spread": 5.8}}, "at_400_C": {"easiest direction": {"r²SCAN": -9.0, "PBEsol": -8.0, "RPBE": -7.2, "spread": 1.8}, "perfect crystal": {"r²SCAN": -19.4, "PBEsol": -18.1, "RPBE": -16.2, "spread": 3.2}}}}, "structures": {"of": "Zn as an interstitial, or on a site beside an interstitial Mo atom, at the boundary, relaxed in r²SCAN", "cell_A": [[8.9117, 5.225, 0.0], [-8.9117, 5.225, 0.0], [0.0, 0.0, 25.9668]], "boundary_at_z_A": 12.98, "symbols": "Mo Mo Mo Mo Mo Mo Mo Mo Mo Mo Mo Mo Mo Mo Mo Mo Mo Mo Mo Mo Mo Mo Mo Mo Mo Mo Mo Mo Mo Mo Mo Mo Mo Mo Mo Mo Mo Mo Mo Mo Mo Mo Mo Mo Mo Mo Mo Mo Mo Mo Mo Mo Mo Mo Mo Mo Mo Mo Mo Mo Mo Mo Mo Mo Mo Mo Mo Mo Mo Mo Mo Mo Mo Mo Mo Mo Mo Mo Mo Mo Mo Mo Mo Mo Mo Mo Mo Mo Mo Mo Mo Mo Mo Mo Mo Mo Mo Mo Mo Mo Mo Mo Mo Mo Mo Mo Mo Mo Mo Mo Mo Mo Mo Mo Mo Mo Mo Mo Mo Mo Mo Mo Mo Mo Mo Mo Mo Mo Mo Mo Mo Mo Mo Mo Mo Mo Mo Mo Mo Mo Mo Mo Mo Mo Mo Mo Mo Mo Mo Mo Mo Mo Zn", "lowest_form_A": [[-4.46, 6.32, 0.65], [-2.23, 10.14, 0.96], [-4.46, 8.68, 1.87], [-4.46, 6.07, 24.1], [-2.23, 7.52, 25.01], [-4.46, 8.94, 25.31], [0.0, 1.1, 0.65], [2.23, 4.91, 0.96], [0.0, 3.46, 1.87], [0.0, 0.85, 24.1], [2.23, 2.3, 25.01], [0.0, 3.71, 25.31], [0.0, 6.32, 0.65], [2.23, 10.14, 0.96], [0.0, 8.68, 1.87], [0.0, 6.07, 24.1], [2.23, 7.52, 25.01], [0.0, 8.94, 25.31], [4.46, 6.32, 0.65], [6.68, 10.14, 0.96], [4.46, 8.68, 1.87], [4.46, 6.07, 24.1], [6.68, 7.52, 25.01], [4.46, 8.94, 25.31], [-2.23, 7.26, 2.44], [-4.45, 5.81, 3.13], [-2.23, 9.63, 3.77], [-4.46, 8.2, 4.47], [-2.22, 6.78, 5.12], [-4.44, 5.34, 5.79], [-2.23, 9.14, 6.46], [-4.44, 7.73, 7.12], [-2.22, 6.28, 7.82], [-4.44, 10.1, 8.48], [-2.23, 8.64, 9.17], [-4.43, 7.25, 9.78], [-2.24, 5.79, 10.53], [-4.45, 9.56, 11.08], [-2.26, 8.12, 12.02], [-4.54, 6.7, 12.31], [-4.43, 9.35, 13.64], [-2.26, 5.54, 14.01], [-4.42, 7.02, 14.88], [-2.21, 8.42, 15.45], [-4.45, 9.87, 16.16], [-2.22, 6.05, 16.81], [-4.44, 7.49, 17.52], [-2.23, 8.9, 18.16], [-4.46, 10.33, 18.83], [-2.23, 6.53, 19.5], [-4.45, 7.96, 20.18], [-2.23, 9.39, 20.85], [-4.45, 5.58, 21.5], [-2.23, 7.02, 22.2], [-4.46, 8.43, 22.83], [-2.23, 9.87, 23.53], [2.23, 2.03, 2.44], [-0.0, 0.59, 3.13], [2.23, 4.41, 3.76], [-0.0, 2.98, 4.47], [2.23, 1.55, 5.09], [-0.01, 0.12, 5.79], [2.23, 3.94, 6.46], [-0.0, 2.5, 7.12], [2.23, 1.09, 7.7], [-0.0, 4.87, 8.47], [2.24, 3.49, 9.14], [-0.01, 2.03, 9.78], [2.23, 0.72, 10.12], [0.01, 4.33, 11.08], [2.23, 2.95, 11.99], [0.1, 1.47, 12.31], [-0.02, 4.13, 13.64], [2.23, 0.49, 14.48], [-0.04, 1.8, 14.88], [2.23, 3.23, 15.47], [-0.0, 4.65, 16.16], [2.23, 0.84, 16.91], [-0.01, 2.27, 17.52], [2.23, 3.69, 18.17], [0.0, 5.11, 18.83], [2.23, 1.32, 19.53], [-0.0, 2.74, 20.18], [2.23, 4.17, 20.85], [-0.0, 0.36, 21.5], [2.23, 1.79, 22.2], [-0.0, 3.2, 22.83], [2.23, 4.64, 23.53], [2.23, 7.26, 2.44], [0.0, 5.81, 3.14], [2.23, 9.63, 3.76], [0.0, 8.2, 4.48], [2.23, 6.78, 5.12], [-0.0, 5.35, 5.8], [2.23, 9.14, 6.46], [0.0, 7.71, 7.14], [2.23, 6.3, 7.81], [-0.02, 10.08, 8.43], [2.23, 8.66, 9.16], [0.02, 7.24, 9.82], [2.23, 5.8, 10.55], [-0.04, 9.54, 11.05], [2.23, 7.75, 12.67], [-0.07, 6.65, 12.33], [0.04, 9.38, 13.64], [2.23, 5.51, 14.01], [-0.0, 7.01, 14.86], [2.23, 8.4, 15.51], [-0.03, 9.86, 16.2], [2.23, 6.04, 16.81], [0.0, 7.48, 17.5], [2.23, 8.89, 18.18], [-0.01, 10.33, 18.84], [2.23, 6.53, 19.51], [-0.0, 7.96, 20.17], [2.23, 9.38, 20.85], [-0.0, 5.58, 21.49], [2.23, 7.02, 22.2], [-0.0, 8.42, 22.83], [2.23, 9.87, 23.53], [6.68, 7.26, 2.44], [4.46, 5.82, 3.14], [6.69, 9.63, 3.76], [4.45, 8.2, 4.48], [6.68, 6.78, 5.12], [4.46, 5.35, 5.8], [6.69, 9.14, 6.46], [4.46, 7.71, 7.14], [6.68, 6.28, 7.82], [4.49, 10.08, 8.43], [6.7, 8.64, 9.17], [4.45, 7.24, 9.82], [6.71, 5.79, 10.53], [4.51, 9.54, 11.05], [6.73, 8.12, 12.02], [4.53, 6.66, 12.33], [4.42, 9.38, 13.64], [6.72, 5.54, 14.0], [4.46, 7.0, 14.86], [6.67, 8.42, 15.45], [4.49, 9.86, 16.2], [6.68, 6.05, 16.81], [4.46, 7.48, 17.5], [6.69, 8.9, 18.16], [4.46, 10.33, 18.84], [6.68, 6.53, 19.5], [4.46, 7.96, 20.17], [6.69, 9.39, 20.85], [4.46, 5.58, 21.49], [6.68, 7.02, 22.2], [4.46, 8.42, 22.83], [6.68, 9.87, 23.53], [2.23, -0.28, 12.24]], "top_of_the_easiest_route_A": [[-4.46, 6.32, 0.65], [-2.23, 10.14, 0.96], [-4.46, 8.68, 1.87], [-4.46, 6.07, 24.1], [-2.23, 7.52, 25.01], [-4.46, 8.94, 25.31], [0.0, 1.1, 0.65], [2.23, 4.91, 0.96], [0.0, 3.46, 1.87], [0.0, 0.85, 24.1], [2.23, 2.3, 25.01], [0.0, 3.71, 25.31], [0.0, 6.32, 0.65], [2.23, 10.14, 0.96], [0.0, 8.68, 1.87], [0.0, 6.07, 24.1], [2.23, 7.52, 25.01], [0.0, 8.94, 25.31], [4.46, 6.32, 0.65], [6.68, 10.14, 0.96], [4.46, 8.68, 1.87], [4.46, 6.07, 24.1], [6.68, 7.52, 25.01], [4.46, 8.94, 25.31], [-2.22, 7.27, 2.44], [-4.45, 5.83, 3.13], [-2.22, 9.66, 3.76], [-4.44, 8.23, 4.47], [-2.2, 6.82, 5.1], [-4.44, 5.38, 5.78], [-2.2, 9.2, 6.46], [-4.43, 7.78, 7.12], [-2.2, 6.36, 7.74], [-4.41, 10.16, 8.46], [-2.18, 8.76, 9.15], [-4.42, 7.34, 9.8], [-2.23, 5.87, 10.19], [-4.42, 9.7, 11.11], [-2.23, 8.48, 11.9], [-4.3, 6.79, 12.35], [-4.42, 9.31, 13.64], [-2.41, 5.38, 14.46], [-4.54, 6.93, 14.91], [-2.25, 8.36, 15.44], [-4.45, 9.79, 16.19], [-2.28, 5.98, 16.9], [-4.49, 7.42, 17.52], [-2.24, 8.85, 18.16], [-4.48, 10.28, 18.84], [-2.25, 6.49, 19.52], [-4.47, 7.92, 20.18], [-2.24, 9.36, 20.85], [-4.47, 5.55, 21.5], [-2.24, 6.99, 22.2], [-4.46, 8.41, 22.83], [-2.23, 9.85, 23.53], [2.23, 2.04, 2.44], [0.01, 0.6, 3.14], [2.24, 4.43, 3.76], [0.01, 3.0, 4.47], [2.25, 1.58, 5.11], [0.02, 0.16, 5.8], [2.26, 3.97, 6.45], [0.04, 2.54, 7.13], [2.26, 1.14, 7.8], [0.06, 4.92, 8.42], [2.28, 3.49, 9.14], [0.04, 2.1, 9.81], [2.3, 0.73, 10.5], [0.07, 4.42, 11.04], [2.28, 3.01, 12.0], [0.03, 1.63, 12.35], [0.0, 4.15, 13.63], [2.19, 0.3, 13.97], [-0.02, 1.72, 14.88], [2.2, 3.11, 15.5], [0.0, 4.56, 16.21], [2.18, 0.75, 16.81], [-0.02, 2.19, 17.52], [2.21, 3.62, 18.17], [-0.02, 5.05, 18.85], [2.2, 1.26, 19.51], [-0.02, 2.69, 20.18], [2.21, 4.12, 20.86], [-0.02, 0.33, 21.49], [2.22, 1.77, 22.2], [-0.01, 3.18, 22.83], [2.22, 4.63, 23.53], [2.23, 7.27, 2.44], [0.01, 5.83, 3.13], [2.24, 9.65, 3.76], [0.02, 8.23, 4.47], [2.24, 6.81, 5.12], [0.02, 5.38, 5.79], [2.24, 9.2, 6.45], [0.03, 7.77, 7.14], [2.26, 6.35, 7.78], [0.04, 10.16, 8.48], [2.28, 8.75, 9.14], [0.04, 7.33, 9.84], [2.27, 5.88, 10.41], [0.05, 9.74, 11.12], [2.43, 8.62, 11.86], [0.98, 6.76, 12.45], [-0.0, 9.31, 13.62], [2.29, 5.4, 14.16], [-0.09, 6.91, 14.89], [2.18, 8.33, 15.4], [-0.03, 9.8, 16.14], [2.2, 5.99, 16.82], [-0.02, 7.43, 17.5], [2.18, 8.84, 18.16], [-0.02, 10.27, 18.83], [2.2, 6.49, 19.51], [-0.02, 7.92, 20.18], [2.21, 9.35, 20.85], [-0.01, 5.55, 21.5], [2.22, 6.99, 22.2], [-0.01, 8.41, 22.83], [2.22, 9.85, 23.53], [6.69, 7.27, 2.44], [4.46, 5.83, 3.14], [6.69, 9.65, 3.76], [4.47, 8.22, 4.47], [6.7, 6.81, 5.11], [4.48, 5.38, 5.79], [6.71, 9.18, 6.44], [4.49, 7.77, 7.12], [6.72, 6.35, 7.81], [4.46, 10.15, 8.41], [6.73, 8.7, 9.11], [4.5, 7.34, 9.81], [6.7, 5.94, 10.53], [4.59, 9.72, 11.06], [6.73, 8.3, 12.0], [4.35, 6.82, 12.35], [4.44, -1.11, 13.65], [6.7, 5.52, 13.93], [4.46, 6.92, 14.9], [6.66, 8.31, 15.53], [4.34, 9.77, 16.23], [6.66, 5.97, 16.81], [4.42, 7.42, 17.51], [6.65, 8.83, 18.18], [4.42, 10.28, 18.85], [6.66, 6.48, 19.51], [4.43, 7.92, 20.18], [6.67, 9.35, 20.86], [4.44, 5.56, 21.5], [6.67, 6.99, 22.2], [4.44, 8.41, 22.83], [6.68, 9.86, 23.53], [7.5, 11.36, 12.44]]}, "run_times": ["search for forms and paths on the learned potential PET-MAD, 35 runs (127 to 153 atoms): 1 to 3,545 s each on 8 vCPUs (AMD EPYC, AMD EPYC 9755, Intel Xeon).", "search for forms and paths on the learned potential PET-MAD, 2 runs (151 to 153 atoms): 3,260 to 9,142 s each on 16 vCPUs (AMD EPYC 9755).", "force constants on the learned potential PET-MAD, from which DFT's optimiser starts, 29 runs (151 to 153 atoms): 42 to 351 s each on 8 vCPUs (AMD EPYC 9755).", "r²SCAN relaxations of forms, paths and saddles in the DFT code, 39 runs (151 to 153 atoms): 17 to 324 s each on one H100.", "r²SCAN single point, with a search for lower electronic states, in the DFT code, 37 runs (127 to 153 atoms): 32 to 59 s each on one H100.", "PBEsol stresses of the perfect crystal, for its lattice, in the DFT code (1 atoms): 5 s on 16 vCPUs (AMD EPYC).", "PBEsol single point, with a search for lower electronic states, in the DFT code, 13 runs (127 to 153 atoms): 20 to 28 s each on one H100.", "RPBE stresses of the perfect crystal, for its lattice, in the DFT code (1 atoms): 4 s on 16 vCPUs (AMD EPYC).", "RPBE single point, with a search for lower electronic states, in the DFT code, 13 runs (127 to 153 atoms): 17 to 31 s each on one H100.", "r²SCAN single point, with a search for lower electronic states, in the DFT code (152 atoms): 46 s on one H200.", "PBEsol single point, with a search for lower electronic states, in the DFT code (152 atoms): 27 s on one H200.", "RPBE single point, with a search for lower electronic states, in the DFT code (152 atoms): 24 s on one H200.", "r²SCAN relaxations of forms, paths and saddles in the DFT code, 7 runs (127 to 128 atoms): 425 to 1,130 s each on 8 vCPUs (AMD EPYC 9755).", "r²SCAN single point, with a search for lower electronic states, in the DFT code (128 atoms): 265 s on 16 vCPUs (AMD EPYC).", "PBEsol single point, with a search for lower electronic states, in the DFT code (128 atoms): 143 s on 16 vCPUs (AMD EPYC).", "RPBE single point, with a search for lower electronic states, in the DFT code (128 atoms): 108 s on 16 vCPUs (AMD EPYC)."]}